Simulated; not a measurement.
{"formula": "Hg2CdTe3", "space_group": "Cc", "property": "Pockels effect", "method": {"name": "r²SCAN perturbation theory for χ⁽²⁾, the Raman tensors and the Born charges, and r²SCAN+rVV10 finite displacements for the vibrations at Γ, in a clamped cell at 0 K and at low optical frequency", "program": "The DFT code, with our own scripts for combining those by Veithen, Gonze and Ghosez's formula", "known_error": "The error of these figures isn't known, since our tests against measurement counted no such run."}, "caution": "Some of these results are doubtful; see the notes after them.", "structure": {"cell": {"a": 7.987, "b": 13.836, "c": 7.992, "beta": 109.48}, "sites": [["Hg", "4a", 0, 0.0832, 0], ["Hg", "4a", 0.0005, 0.25, 0.5005], ["Cd", "4a", -0.0003, 0.4166, 0.9997], ["Te", "4a", 0.3745, 0.4165, 0.1249], ["Te", "4a", 0.3755, 0.0829, 0.1256], ["Te", "4a", 0.3757, 0.2498, 0.6253]], "relaxed_in": "r²SCAN+rVV10", "starting_structure": "a calculated one from the Alexandria database"}, "values": {"largest_r_pm_per_V": null, "largest_n3r_pm_per_V": null, "largest_n3r_over_the_permittivity_along_the_field_pm_per_V": null}, "ground_state": {"method": "r²SCAN+rVV10", "program": "dft", "energy_above_hull_meV_per_atom": 4, "magnetic_order": "none"}, "notes_on_the_results": {"notes": ["This run failed a check, so its figures are only in these notes, as calculated, and aren't given as values. In r²SCAN+rVV10 the gap is only 0.06 eV, under our limit of 0.3 eV, below which a response of third order may be far off. In r²SCAN+rVV10 the least direct gap is only 0.06 eV, under our limit of 0.7 eV, below which a response of third order depends strongly on the gap, and may not be converged. In r²SCAN+rVV10 the gap is only 0.06 eV, under our limit of 0.1 eV, below which the response to a field may not be converged.", "The electrons' response keeps r²SCAN's own gap, which is about 0.1 eV on its k-mesh, though a mesh can miss the band edges. The cell is clamped, as above its acoustic resonances, so the part that a piezoelectric strain adds is left out.", "r in pm/V, with its electrons' and its ions' parts in brackets, and x along a, y along b and z normal to both: r₁₁ = −25.4 (−27.2, +1.77), r₂₃ = −20.4 (−20.4, +0.07), r₅₁ = −19.9 (−20.6, +0.71), r₂₁ = +19.7 (+21.2, −1.54), r₁₃ = −19.6 (−20.7, +1.10), r₄₂ = −19.2 (−20.2, +0.99), and the other independent entries are smaller.", "The largest coefficient for any polarisation of the light and direction of the field is 39.2 pm/V, for light polarised at θ = 66° from z and φ = 0° from x, and a field at θ = 68° from z and φ = 0° from x. The clamped permittivity along that field is 20.2.", "Of that coefficient, taken as positive, the electrons give +41.1 pm/V and the ions −1.88. The ions' largest parts come from the vibrations at 116 cm⁻¹ (−2.52 pm/V, with its kinetic energy 62% on Te, 21% on Hg and 17% on Cd) and 31 cm⁻¹ (+0.99 pm/V, with 60% on Hg, 23% on Te and 17% on Cd).", "The electrons' refractive index n at low frequency is 3.682 for light polarised along b; 3.690 at θ = 86° from z and φ = 0° from x; 3.703 at θ = 4° from z and φ = 180° from x (x lies along a, and z is normal to a and b). A field E changes the refractive index n by −n³rE/2.", "The product n³r reaches 1973 pm/V, for about the same light and field as r.", "The ratio of n³r to the clamped permittivity along the field reaches 97.5 pm/V, for about the same light and field as r.", "Spin–orbit coupling, which this response leaves out, closes the crystal's calculated gap, and if it closes the real one these values don't hold.", "The remaining notes are on the crystal's structure and ground state.", "In r²SCAN+rVV10, a gap as narrow as this crystal's is often half the real one, or less."]}, "run_times": {"this_property": ["r²SCAN DFPT Raman tensors and χ⁽²⁾ with their ground state (12 atoms, 3×3×3 k-mesh, 6×6×6 k-mesh for the density and further k-points of its own for the field's response): 4.9 h on 16 vCPUs (AMD EPYC).", "r²SCAN+rVV10 finite-difference Γ-point phonons with their ground state (12 atoms, 96 k-points): 7.6 min on 16 vCPUs (AMD EPYC).", "r²SCAN DFPT permittivity and Born charges with their ground state (12 atoms, 96 k-points, 7×7×7 k-mesh for the density and further k-points of its own for the field's response): 5.4 min on 16 vCPUs (AMD EPYC).", "Together these used 82 vCPU-hours."]}}